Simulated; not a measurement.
{"title": "Selective deposition: a molecule's loss from a full layer of SiMe₂(NMe₂)₂ [bis(dimethylamino)dimethylsilane] on hydroxylated monoclinic ZrO₂(-111), with 4.5 bridging OH per nm², by H₂O [water]", "notation": "A star marks what is bound to the surface. Where an atom or a bond is called the face's, it may be the layer's.", "scope": "Only a few sorts of loss were searched, and “the by-product” is whatever leaves the layer. No other isomer of what leaves was searched.", "series": [{"series": "Selective deposition: a molecule's loss from a layer of SiMe₂(NMe₂)₂ [bis(dimethylamino)dimethylsilane] on each surface, by H₂O [water]", "what_changes": "the surface"}, {"series": "Selective deposition: a molecule's loss from a layer of each inhibitor on hydroxylated monoclinic ZrO₂(-111), with 4.5 bridging OH per nm², by H₂O [water]", "what_changes": "the inhibitor"}, {"series": "Selective deposition: a molecule's loss from a layer of SiMe₂(NMe₂)₂ [bis(dimethylamino)dimethylsilane] on hydroxylated monoclinic ZrO₂(-111), with 4.5 bridging OH per nm², by each co-reactant", "what_changes": "the co-reactant"}], "method": {"slab": "The slab was cut from the bulk crystal, with 3 trilayers, of which the lowest is held. Water was split on it, at places that were sought with the learned potential PET-MAD and ranked in r²SCAN+rVV10. Its back has the same ending, which is held too. It carries a layer of SiC₄H₁₂N from SiMe₂(NMe₂)₂, held by Si–O and N–Zr bonds, in place of some of the face's H (SiMe₂(NMe₂)₂ + H* → SiC₄H₁₂N* + C₂H₇N), with 3 in the cell, or 2.3 per nm². Learned potentials proposed that packing, and it's full by our own criterion. For each sort of loss up to three molecules were tried, from the half that the potential finds better held (or the nearest pairs, for a disulfide), and the easiest is given. A weaker one may go sooner, and the last ones later. For this record DFT relaxed all but the 45 held atoms of the slab's 177 (Zr₃₆Si₃C₁₂H₄₅N₃O₇₈), in a periodic cell of 11.97 by 12.18 Å at 114° (1.33 nm²) that is 30 Å high.", "dft": "Plane-wave PAW DFT, with a cutoff of 540 eV (around which the plane waves fade out), the Γ point alone, Gaussian smearing of 0.01 eV and a dipole correction. Each gas is one molecule in a box, at the same cutoff. Structures were converged on r²SCAN+rVV10's own forces, to 0.03 eV/Å unless a doubt says otherwise, by our optimiser, in which a learned potential only chooses the next point. Each energy is then a single point with a search for lower electronic states, magnetic ones included. The values in HSE06-D3(BJ), optB88-vdW, rev-vdW-DF2 and ωB97M-V are such single points on r²SCAN+rVV10's structures, and not those methods' own minima or saddles.", "search_for_poses": "The bound state is the lowest unreacted one that the searches for reactions met, so only places near the reacting sites were tried.", "search_for_reactions": "The sorts of reaction were chosen by rule, from the molecule's groups and the face's sites. Each was searched with the potential PET-MAD (PET-MAD-S 1.6, learned from r²SCAN without spin), with D3(BJ) added, from many docked starts at a few sites of each kind, by climbing from half-made bonds and by driving them. DFT followed the likeliest paths of the likeliest sorts, going by their tops and by how firmly their products are held. A product is its own path's, and a lower one may lie at another site. A saddle has a negative curvature in DFT, and was followed down on both sides. No barrier was searched for between the gas, the bound state and a path's own start. A lower path, or another reaction altogether, may exist.", "warnings": "The optimiser's points go through the program's interface for dynamics, which can warn of a trajectory's energy whenever the search jumps to an unrelated structure. A real change of electronic state at a given structure shows against its single point, and is then listed as a doubt.", "states": "All of these are r²SCAN+rVV10's, unless a key names another method. An atom's number is its place in the cell, and a bonded neighbour is any atom within about 1.3 times the sum of the covalent radii, which at a saddle can be a mere contact. Energies count from the surface before the step, with any arriving gas far away. An imaginary wavenumber is from DFT's curvature along a direction that the optimiser's model gave, so its size is a lower limit. A slab's gap and edges are those of the whole thin slab at its k-points, surface states and underside included, so they aren't the material's own. Where a molecule has no bound empty level, its LUMO is a state of its box. The dipole is the whole cell's, and is positive where its positive end is on top. Lists of vibrations hold the other atoms still, and so can give a smaller imaginary one. Positions are those of the molecule and the atoms that hold it, with the vacuum along +z."}, "known_errors": ["This method's transition states missed our check against measurements: r²SCAN+rVV10 put 18 of 19, mostly of small molecules on silicon and metals, lower against the gas than experiments do, and was off by 0.38 eV on average (76% of their mean size, or 3.7 decades in a rate at 250 °C), and rev-vdW-DF2 by 0.30 eV (59%). A second check judged r²SCAN+rVV10's mean errors by pass marks that we fixed beforehand. Its measurements are mostly of small molecules, and its desorptions mostly of weakly bound ones, near 200 K. The 55 free-energy barriers to desorption from metals were 22% off, mostly too high, which passes, but is no better than guessing one value for all (rev-vdW-DF2 was 30% off, mostly too low, and misses). Without Au and Ag r²SCAN+rVV10's error is 32%, which would miss. The 31 on bare oxides and graphite were 18% off, which passes (rev-vdW-DF2 was 29% off, and misses). The 20 prefactors of desorption were 1.5 decades off, mostly too high, which only just passes, but is no better than guessing one value for all. The 16 free-energy barriers to a first reaction on metals were 26% off, mostly too low, which misses (rev-vdW-DF2 was 26% off, mostly too low, and misses). The 14 free-energy barriers to a layer's decomposition on metals were 51% off, mostly too high, which misses, and is no better than guessing one value for all (rev-vdW-DF2 was 50% off, and misses). The worst was four times too high, in a perfect layer that left its fragments no free site, and 3 more layers gave no value. The 10 chances that a precursor reacts at a collision were 4.2 decades off, too high in 8, which misses, and is no better than guessing one value for all (rev-vdW-DF2 was 4.0 decades off, too high in 8, and misses). About half of those references are our estimates from the dose that saturates a face, whereas the calculation is for its best site. The 12 chances that H₂ or CH₄ reacts at a collision with a metal were 1.6 decades off, too high in 12, which passes (rev-vdW-DF2 was 1.0 decades off, too high in 10, and passes). The 43 full layers' densities were 27% off, which misses. On metals the outcome was right for 42 of 43 molecules that react on heating, and 18 of 27 that leave whole, which misses. Another 5 of its slowest cases hadn't ended. No rate was checked for a precursor of Mo, Ru or Hf, on a native oxide, or for any precursor on a layer.", "Outside the rates, energies are electronic ones, extrapolated to no smearing, with no zero-point, thermal or entropy terms and no spin–orbit coupling. They hold for this slab and coverage, and the slab's size wasn't varied for this case.", "The layer is one small, perfect patch, and its neighbours' rearranging adds noise to every energy. A molecule beside a gap, a step or an earlier loss may go much sooner. One that has made further bonds to the face or to its neighbours, which this layer leaves out, may go much later.", "These are calculated steps on ideal slabs, and no forecast of whether or where a film grows, even where the methods agree. A rule that we built on such steps called 22 of 50 published cases of selective deposition rightly (44%), where always saying “no selectivity” gets 25."], "reactions": [{"sort": "the group's replacement by the co-reactant", "equation": "C₄H₁₂NOSi* + H₂O → C₄H₁₃NOSi + OH*", "reacting_bonds": {"where_the_path's_search_began": "at a Zr atom bonded to seven O, with its proton passed on by an OH bonded to two Zr, for the first molecule that was tried", "bonds_to_form": ["H123–O120", "H179–O117", "O178–Zr99"], "bonds_to_break": ["O178–H179", "O117–H123"], "bonds_free_to_break_or_stay": ["N134–Zr104", "O120–Zr99"]}, "outcome": "Three saddles were found on the path.", "doubts": ["Some of these results are doubtful; see the notes after them."], "values": [{"quantity": "barrier, from the bound molecule to the highest saddle"}, {"quantity": "energy of the highest saddle, from the reactants apart", "eV": {"HSE06-D3(BJ)": 0.63, "optB88-vdW": 0.54, "rev-vdW-DF2": 0.52, "ωB97M-V": 0.63}}, {"quantity": "reaction energy with all the products on the surface, from the reactants apart"}, {"quantity": "reaction energy with the by-product in the gas, from the reactants apart"}, {"quantity": "desorption energy of the by-product, which includes the surface's relaxation afterwards, with no barrier searched for"}], "notes": ["Where two minima follow each other on the path, the saddle between them wasn't located. They can differ in conformation or in bonding."], "states": [{"state": "the path's start", "is": "a minimum", "energy_eV": -0.19, "lengths_Å": {"H123–O120": 2.72, "H179–O117": 2.58, "O178–Zr99": 4.58, "O178–H179": 0.96, "O117–H123": 0.97, "N134–Zr104": 2.63, "O120–Zr99": 2.04}}, {"state": "saddle 1", "is": "a saddle", "lengths_Å": {"H123–O120": 1.14, "H179–O117": 1.78, "O178–Zr99": 4.87, "O178–H179": 0.98, "O117–H123": 1.38, "N134–Zr104": 2.76, "O120–Zr99": 2.23}, "angles_deg": {"O117–H123–O120": 171, "Zr99–O120–H123": 100, "O178–H179–O117": 143, "H123–O117–H179": 73, "H179–O178–Zr99": 64, "O120–Zr99–O178": 23}, "imaginary_wavenumber_per_cm": 694, "bonded_neighbours_Å": {"Zr99": "O111 2.07, O90 2.13, O87 2.16, O96 2.16, O106 2.18, O78 2.19, O120 2.23", "Zr104": "O83 2.05, O106 2.15, O113 2.15, O109 2.16, O87 2.19, O116 2.20, N134 2.76", "O117": "Zr103 2.10, Zr91 2.13", "O120": "H123 1.14, Si124 1.67, Zr99 2.23", "H123": "O120 1.14", "N134": "C133 1.47, C135 1.48, Si124 1.82, Zr104 2.76", "O178": "H179 0.98, H180 0.98", "H179": "O178 0.98"}, "bader_charges_e": {"Zr99": 2.68, "Zr104": 2.68, "O117": -1.31, "O120": -1.51, "H123": 0.64, "N134": -1.45, "O178": -1.24, "H179": 0.6}, "gap_eV": {"r²SCAN+rVV10": 4.17, "HSE06-D3(BJ)": 5.23}, "dipole_e_Å": 0.28}, {"state": "intermediate 1", "is": "a minimum", "energy_eV": 0.09, "lengths_Å": {"H123–O120": 1.02, "H179–O117": 1.47, "O178–Zr99": 4.14, "O178–H179": 1.03, "O117–H123": 2.81, "N134–Zr104": 2.67, "O120–Zr99": 2.35}}, {"state": "intermediate 2", "is": "a minimum", "energy_eV": 0.3, "lengths_Å": {"H123–O120": 0.96, "H179–O117": 1.72, "O178–Zr99": 3.56, "O178–H179": 1.0, "O117–H123": 3.79, "N134–Zr104": 2.45, "O120–Zr99": 2.16}, "other_bonds_since_the_reactants": "O106–Si124 and Si124–O178 formed"}, {"state": "saddle 2", "is": "a saddle", "energy_eV": 0.4, "lengths_Å": {"H123–O120": 0.96, "H179–O117": 1.29, "O178–Zr99": 3.26, "O178–H179": 1.16, "O117–H123": 3.77, "N134–Zr104": 2.44, "O120–Zr99": 2.15}, "angles_deg": {"O117–H123–O120": 88, "Zr99–O120–H123": 123, "O178–H179–O117": 166, "H123–O117–H179": 39, "H179–O178–Zr99": 76, "O120–Zr99–O178": 50}, "imaginary_wavenumber_per_cm": 607, "bonded_neighbours_Å": {"Zr99": "O111 2.04, O90 2.12, O87 2.14, O120 2.15, O96 2.18, O106 2.22, O78 2.23", "Zr104": "O83 2.10, O113 2.12, O109 2.12, O116 2.20, O87 2.21, O106 2.34, N134 2.44", "O117": "Zr91 2.06, Zr103 2.10", "O120": "H123 0.96, Si124 1.81, Zr99 2.15", "H123": "O120 0.96", "N134": "C135 1.47, C133 1.48, Si124 1.95, Zr104 2.44", "O178": "H180 0.97, H179 1.16, Si124 1.99", "H179": "O178 1.16"}, "bader_charges_e": {"Zr99": 2.69, "Zr104": 2.67, "O117": -1.29, "O120": -1.37, "H123": 0.59, "N134": -1.36, "O178": -1.34, "H179": 0.63}, "gap_eV": {"r²SCAN+rVV10": 3.82, "HSE06-D3(BJ)": 4.82}, "dipole_e_Å": 0.24, "other_bonds_since_the_reactants": "O106–Si124 and Si124–O178 formed"}, {"state": "intermediate 3", "is": "a minimum", "energy_eV": 0.12, "lengths_Å": {"H123–O120": 0.96, "H179–O117": 0.99, "O178–Zr99": 2.96, "O178–H179": 1.68, "O117–H123": 4.04, "N134–Zr104": 2.44, "O120–Zr99": 2.15}, "other_bonds_since_the_reactants": "O106–Si124 and Si124–O178 formed"}, {"state": "intermediate 4", "is": "a minimum", "energy_eV": 0.04, "lengths_Å": {"H123–O120": 0.96, "H179–O117": 0.98, "O178–Zr99": 2.41, "O178–H179": 1.76, "O117–H123": 4.89, "N134–Zr104": 2.47, "O120–Zr99": 2.17}, "other_bonds_since_the_reactants": "O106–Si124 and Si124–O178 formed"}, {"state": "saddle 3", "is": "a saddle", "energy_eV": 0.42, "lengths_Å": {"H123–O120": 0.98, "H179–O117": 0.98, "O178–Zr99": 2.21, "O178–H179": 1.84, "O117–H123": 5.99, "N134–Zr104": 3.84, "O120–Zr99": 2.41}, "angles_deg": {"O117–H123–O120": 20, "Zr99–O120–H123": 129, "O178–H179–O117": 163, "H123–O117–H179": 20, "H179–O178–Zr99": 100, "O120–Zr99–O178": 63}, "imaginary_wavenumber_per_cm": 75, "bonded_neighbours_Å": {"Zr99": "8 O at 2.08 to 2.41", "Zr104": "O83 2.01, O106 2.14, O87 2.15, O113 2.18, O116 2.19, O109 2.23, O120 2.62", "O117": "H179 0.98, Zr91 2.17, Zr103 2.18", "O120": "H123 0.98, Si124 1.73, Zr99 2.41, Zr104 2.62", "H123": "O120 0.98", "N134": "C135 1.45, C133 1.45, Si124 1.80", "O178": "H180 0.96, Zr99 2.21, Si124 2.23", "H179": "O117 0.98"}, "bader_charges_e": {"Zr104": 2.68, "O117": -1.3, "O120": -1.45, "H123": 0.62, "N134": -1.45, "O178": -1.27, "H179": 0.61}, "gap_eV": {"r²SCAN+rVV10": 3.24, "HSE06-D3(BJ)": 4.29}, "dipole_e_Å": 0.38, "other_bonds_since_the_reactants": "Zr91–O118 and Si124–O178 formed"}, {"state": "the path's end", "is": "a minimum", "energy_eV": -0.24, "lengths_Å": {"H123–O120": 0.98, "H179–O117": 0.99, "O178–Zr99": 2.08, "O178–H179": 1.82, "O117–H123": 6.55, "N134–Zr104": 4.88, "O120–Zr99": 3.97}, "bonded_neighbours_Å": {"Zr99": "O111 2.07, O178 2.08, O90 2.13, O96 2.17, O87 2.21, O106 2.22, O78 2.34", "Zr104": "O83 2.03, O106 2.15, O87 2.18, O116 2.21, O113 2.21, O109 2.21, O120 2.32", "O117": "H179 0.99, Zr91 2.16, Zr103 2.19", "O120": "H123 0.98, Si124 1.69, Zr104 2.32", "H123": "O120 0.98", "N134": "C133 1.45, C135 1.45, Si124 1.71", "O178": "H180 0.96, Zr99 2.08", "H179": "O117 0.99"}, "bader_charges_e": {"Zr99": 2.67, "O117": -1.31, "O120": -1.47, "H123": 0.63, "N134": -1.55, "O178": -1.25, "H179": 0.62}, "gap_eV": {"r²SCAN+rVV10": 3.94, "HSE06-D3(BJ)": 5.03}, "dipole_e_Å": 0.61, "other_bonds_since_the_reactants": "Zr91–O118 and Zr104–O120 formed"}, {"state": "the surface after the step", "is": "a minimum", "lengths_Å": {"H179–O117": 0.99, "O178–Zr99": 2.07, "O178–H179": 1.81}, "bonded_neighbours_Å": {"Zr99": "O111 2.07, O178 2.07, O90 2.12, O96 2.17, O87 2.22, O106 2.23, O78 2.37", "Zr104": "O83 1.98, O106 2.11, O113 2.15, O87 2.17, O116 2.19, O109 2.23", "O117": "H179 0.99, Zr91 2.16, Zr103 2.18", "O178": "H180 0.96, Zr99 2.07", "H179": "O117 0.99"}, "bader_charges_e": {"Zr99": 2.68, "Zr104": 2.67, "O117": -1.31, "O178": -1.24, "H179": 0.62}, "gap_eV": {"r²SCAN+rVV10": 4.25, "HSE06-D3(BJ)": 5.33}, "band_edges_from_the_vacuum_eV": {"r²SCAN+rVV10": {"highest_filled": -5.88, "lowest_empty": -1.63}, "HSE06-D3(BJ)": {"highest_filled": -6.55, "lowest_empty": -1.23}}, "dipole_e_Å": 0.35, "other_bonds_since_the_reactants": "Zr91–O118 formed"}, {"state": "the leaving gas", "is": "a molecule of SiC₄H₁₃NO", "lengths_Å": {"H123–O120": 0.96}, "bonded_neighbours_Å": {"O120": "H123 0.96, Si124 1.65", "H123": "O120 0.96", "N134": "C133 1.45, C135 1.45, Si124 1.72"}, "bader_charges_e": {"O120": -1.43, "H123": 0.58, "N134": -1.53}, "homo_lumo_gap_eV": {"r²SCAN+rVV10": 4.88, "HSE06-D3(BJ)": 5.27}}], "vibrations_at_its_top": {"method": "r²SCAN+rVV10, harmonic, with imaginary wavenumbers written as negative", "moving_atoms": "C4H16NO4Si", "zero_point_energy_less_the_reactants_eV": 0.01, "wavenumbers_per_cm": [3537, 3482, 3127, 3124, 3124, 3109, 3096, 3079, 3076, 3060, 3021, 3012, 3010, 2974, 2958, 1717, 1511, 1498, 1494, 1487, 1481, 1472, 1462, 1460, 1454, 1441, 1427, 1265, 1261, 1254, 1243, 1218, 1183, 1133, 1132, 1121, 1056, 937, 905, 866, 843, 801, 781, 749, 727, 696, 656, 588, 563, 543, 503, 470, 464, 427, 423, 395, 387, 373, 343, 335, 324, 317, 284, 269, 259, 244, 235, 208, 190, 184, 172, 155, 150, 131, 106, 91, 84, -662]}, "positions_Å": {"saddle 1": "O78 1.65 5.69 12.09; O83 6.10 6.48 13.19; O87 3.26 7.33 13.45; O90 2.48 3.72 13.65; Zr91 1.48 1.80 14.09; O96 0.98 7.55 14.61; Zr99 2.06 5.72 14.23; Zr103 -1.22 3.57 14.78; Zr104 5.03 7.27 14.75; O106 4.13 5.32 14.80; O109 6.45 8.90 14.75; O111 0.06 5.21 14.45; O113 3.98 9.12 15.10; O116 6.75 6.33 15.75; O117 0.55 2.89 15.67; O120 1.98 4.87 16.29; H123 1.33 3.95 16.10; Si124 3.18 5.11 17.42; C125 2.37 5.08 19.10; H126 1.45 5.66 19.12; H127 2.14 4.05 19.36; H128 3.03 5.48 19.88; C129 4.69 4.01 17.39; H130 5.52 4.47 16.85; H131 4.48 3.01 16.99; H132 5.02 3.82 18.42; C133 2.75 7.78 17.47; N134 3.81 6.80 17.18; C135 4.93 7.10 18.09; H136 3.11 8.79 17.25; H137 1.88 7.60 16.84; H138 2.45 7.74 18.52; H139 5.34 8.09 17.86; H140 5.73 6.37 17.99; H141 4.60 7.12 19.14; O178 2.13 2.27 17.68; H179 1.27 2.39 17.22; H180 2.66 2.01 16.91", "the surface after the step": "O78 1.64 5.69 12.08; O83 6.13 6.54 13.15; O87 3.26 7.30 13.47; O90 2.50 3.77 13.69; Zr91 1.51 1.74 14.11; O96 0.95 7.58 14.60; Zr99 2.03 5.71 14.41; Zr103 -1.27 3.60 14.74; Zr104 5.07 7.29 14.65; O106 4.16 5.42 15.02; O109 6.51 8.98 14.82; O111 0.03 5.20 14.51; O113 4.00 9.10 15.11; O116 6.75 6.41 15.74; O117 0.47 2.72 15.72; O178 1.85 5.04 16.37; H179 1.01 3.46 16.10; H180 2.71 5.01 16.81"}, "notes_on_the_results": {"doubts": ["The path's start lies 0.86 eV above the adsorbed complex. No path up to it was converged, so a higher saddle may lie there."]}}, {"sort": "the group's removal with the co-reactant", "equation": "C₄H₁₂NSi* + H₂O → C₄H₁₃NOSi + H*", "reacting_bonds": {"where_the_path's_search_began": "with its hydrogen going to an O atom bonded to one Si and one Zr, for the first molecule that was tried", "bonds_to_form": ["Si124–O178", "H179–O120"], "bonds_to_break": ["O178–H179", "Si124–O120"], "bonds_free_to_break_or_stay": ["N134–Zr104"]}, "outcome": "Two saddles were found on the path. The product has a lower form, which a learned potential found and DFT relaxed, and the way to it wasn't calculated.", "doubts": ["Some of these results are doubtful; see the notes after them."], "values": [{"quantity": "barrier, from the bound molecule to the highest saddle"}, {"quantity": "energy of the highest saddle, from the reactants apart", "eV": {"r²SCAN+rVV10": 0.4, "HSE06-D3(BJ)": 0.52, "optB88-vdW": 0.44, "ωB97M-V": 0.46}}, {"quantity": "reaction energy with all the products on the surface, from the reactants apart"}, {"quantity": "reaction energy with the by-product in the gas, from the reactants apart"}, {"quantity": "the same, with the product in its settled form", "eV": {"r²SCAN+rVV10": 1.03, "HSE06-D3(BJ)": 1.21, "optB88-vdW": 1.13, "rev-vdW-DF2": 0.85, "ωB97M-V": 1.25}, "agreement": "The slab's 5 methods with dispersion agree on the sign, and span 0.40 eV, or 39% of r²SCAN+rVV10's value."}, {"quantity": "desorption energy of the by-product, which includes the surface's relaxation afterwards, with no barrier searched for"}], "notes": ["Where two minima follow each other on the path, the saddle between them wasn't located. They can differ in conformation or in bonding."], "states": [{"state": "saddle 1", "is": "a saddle", "energy_eV": 0.4, "lengths_Å": {"Si124–O178": 2.26, "H179–O120": 1.01, "O178–H179": 1.58, "Si124–O120": 1.7, "N134–Zr104": 2.64}, "angles_deg": {"H179–O178–Si124": 62, "O120–Si124–O178": 71, "O178–H179–O120": 130, "Si124–O120–H179": 95}, "imaginary_wavenumber_per_cm": 202, "bonded_neighbours_Å": {"Zr104": "O83 2.07, O113 2.13, O106 2.17, O109 2.17, O87 2.20, O116 2.21, N134 2.64", "O120": "H179 1.01, Si124 1.70, Zr99 2.23", "Si124": "O120 1.70, O178 2.26, N134 1.86, C129 1.87, C125 1.88", "N134": "C135 1.47, C133 1.48, Si124 1.86, Zr104 2.64", "O178": "H180 0.96, Si124 2.26", "H179": "O120 1.01"}, "bader_charges_e": {"Zr104": 2.68, "O120": -1.48, "Si124": 3.07, "N134": -1.41, "O178": -1.27, "H179": 0.64}, "gap_eV": {"r²SCAN+rVV10": 4.13, "HSE06-D3(BJ)": 5.18}, "dipole_e_Å": 0.39}, {"state": "the path's end", "is": "a minimum", "energy_eV": -0.07, "lengths_Å": {"Si124–O178": 1.84, "H179–O120": 0.96, "O178–H179": 3.74, "Si124–O120": 2.73, "N134–Zr104": 2.37}, "bonded_neighbours_Å": {"Zr104": "O109 2.04, O83 2.13, O113 2.16, O87 2.19, O116 2.21, O106 2.22, N134 2.37", "O120": "H179 0.96, Zr99 2.08", "Si124": "O106 1.79, O178 1.84, C129 1.88, C125 1.91, N134 1.96", "N134": "C135 1.47, C133 1.48, Si124 1.96, Zr104 2.37", "O178": "H180 0.96, Si124 1.84, Zr101 2.22", "H179": "O120 0.96"}, "bader_charges_e": {"Zr104": 2.67, "O120": -1.24, "Si124": 3.09, "N134": -1.37, "O178": -1.37, "H179": 0.55}, "gap_eV": {"r²SCAN+rVV10": 3.76, "HSE06-D3(BJ)": 4.77}, "dipole_e_Å": 0.19, "other_bonds_since_the_reactants": "Zr101–O178 and O106–Si124 formed"}, {"state": "the surface after the step", "is": "a minimum", "lengths_Å": {"H179–O120": 0.96}, "bonded_neighbours_Å": {"Zr104": "O83 2.00, O109 2.08, O87 2.15, O106 2.15, O116 2.18, O113 2.20", "O120": "H179 0.96, Zr99 2.03", "H179": "O120 0.96"}, "bader_charges_e": {"Zr104": 2.68, "O120": -1.22, "H179": 0.54}, "gap_eV": {"r²SCAN+rVV10": 4.22}, "band_edges_from_the_vacuum_eV": {"r²SCAN+rVV10": {"highest_filled": -6.02, "lowest_empty": -1.8}, "HSE06-D3(BJ)": {"highest_filled": -6.71, "lowest_empty": -1.41}}, "dipole_e_Å": 0.19}, {"state": "the settled product", "bonded_neighbours_Å": {"Zr104": "O83 2.00, O109 2.08, O87 2.15, O106 2.15, O116 2.18, O113 2.20", "O120": "H179 0.96, Zr99 2.07", "H179": "O120 0.96"}, "bader_charges_e": {"Zr104": 2.68, "O120": -1.24, "H179": 0.56}, "gap_eV": {"r²SCAN+rVV10": 4.21, "HSE06-D3(BJ)": 5.28}, "dipole_e_Å": 0.21}], "notes_on_the_results": {"doubts": ["The path's start lies 0.76 eV above the adsorbed complex. No path up to it was converged, so a higher saddle may lie there."]}}], "notes_on_the_results": {"doubts": ["Every OH bridges two Zr, whereas half of those on the like face of HfO₂ are terminal, so the two differ in their sites as well as their cation."]}, "run_times": ["r²SCAN+rVV10 relaxation, with the learned potential PET-MAD choosing the steps, 11 runs (160 to 180 atoms): 76 to 258 s each on 16 vCPUs (AMD EPYC, Intel Xeon).", "r²SCAN+rVV10 single point, with a search for lower electronic states, 26 runs (160 to 180 atoms): 113 to 233 s each on 16 vCPUs (AMD EPYC, Intel Xeon).", "r²SCAN+rVV10 relaxation of a molecule in the DFT code, with the learned potential PET-MAD choosing the steps, 3 runs (3 to 20 atoms): 14 to 49 s each on 8 vCPUs (AMD EPYC, Intel Xeon).", "r²SCAN+rVV10 single point of a molecule in the DFT code, with a search for lower electronic states, 3 runs (3 to 20 atoms): 15 to 61 s each on 8 vCPUs (AMD EPYC, Intel Xeon).", "search for the step's paths with the learned potential PET-MAD and D3(BJ), 2 runs (180 atoms): 4,703 to 6,975 s each on 32 vCPUs (AMD EPYC, Intel Xeon).", "r²SCAN+rVV10 search for saddles and their ends in the DFT code, with the learned potential PET-MAD choosing the steps, 4 runs (180 atoms): 472 to 2,412 s each on 16 vCPUs (AMD EPYC).", "anneals by molecular dynamics, and relaxations with a learned potential, and not DFT, 2 runs (160 atoms): 51 to 53 s each on one shared H100.", "rev-vdW-DF2 single point of a molecule in the DFT code, with a search for lower electronic states, 3 runs (3 to 20 atoms): 9 to 54 s each on 8 vCPUs (AMD EPYC, Intel Xeon).", "optB88-vdW single point of a molecule in the DFT code, with a search for lower electronic states, 3 runs (3 to 20 atoms): 16 to 53 s each on 8 vCPUs (AMD EPYC, Intel Xeon).", "HSE06-D3(BJ) single point of a molecule in the DFT code, with a search for lower electronic states (3 atoms): 10 s on 8 vCPUs (AMD EPYC).", "ωB97M-V single point of a molecule in the DFT code, with a search for lower electronic states (3 atoms): 44 s on 8 vCPUs (AMD EPYC).", "HSE06-D3(BJ) single point of a molecule in the DFT code, with a search for lower electronic states, 2 runs (20 atoms): 14 to 16 s each on one H200.", "ωB97M-V single point of a molecule in the DFT code, with a search for lower electronic states (20 atoms): 16 s on one H100.", "rev-vdW-DF2 single point, with a search for lower electronic states, 2 runs (160 to 177 atoms): 89 to 95 s each on 16 vCPUs (AMD EPYC).", "optB88-vdW single point, with a search for lower electronic states, 2 runs (160 to 177 atoms): 81 to 90 s each on 16 vCPUs (AMD EPYC, Intel Xeon).", "HSE06-D3(BJ) single point, with a search for lower electronic states, 2 runs (160 to 177 atoms): 21 s each on one H200.", "ωB97M-V single point, with a search for lower electronic states, 2 runs (160 to 177 atoms): 57 to 58 s each on one H200.", "rev-vdW-DF2 single points on 6 structures in the DFT code, with a search for lower electronic states (180 atoms): 556 s on 16 vCPUs (AMD EPYC).", "optB88-vdW single points on 6 structures in the DFT code, with a search for lower electronic states (180 atoms): 656 s on 16 vCPUs (AMD EPYC).", "HSE06-D3(BJ) single points on 6 structures in the DFT code, with a search for lower electronic states (180 atoms): 151 s on one H200.", "ωB97M-V single points on 6 structures in the DFT code, with a search for lower electronic states (180 atoms): 272 s on one H200.", "ωB97M-V single point of a molecule in the DFT code, with a search for lower electronic states (20 atoms): 19 s on one H200.", "rev-vdW-DF2 single points on 5 structures in the DFT code, with a search for lower electronic states (180 atoms): 578 s on 16 vCPUs (AMD EPYC).", "optB88-vdW single points on 5 structures in the DFT code, with a search for lower electronic states (180 atoms): 387 s on 16 vCPUs (AMD EPYC).", "HSE06-D3(BJ) single points on 5 structures in the DFT code, with a search for lower electronic states (180 atoms): 117 s on one H200.", "ωB97M-V single points on 5 structures in the DFT code, with a search for lower electronic states (180 atoms): 235 s on one H200.", "r²SCAN+rVV10 force constants by finite differences in the DFT code, 17 runs (160 to 180 atoms): 162 to 1,677 s each on 16 vCPUs (AMD EPYC, Intel Xeon).", "r²SCAN+rVV10 force constants by finite differences in the DFT code, 2 runs (3 to 20 atoms): 57 to 1,361 s each on 8 vCPUs (AMD EPYC, Intel Xeon)."]}